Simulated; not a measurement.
{"formula": "W3MoTe4Se4", "space_group": "P-6m2", "property": "relaxed structure and formation energy", "method": {"name": "r²SCAN+rVV10", "program": "our DFT code", "known_error": "On layered crystals in our tests, it missed measured formation enthalpies by 0.08 eV per atom and volumes by 1.9% on average. Its competing phases and elements may have used any of our builds. Put on one zero, their energies agreed within 0.13 meV per atom in nine of ten, but about one magnetic run in fifty ended in another state."}, "notes": ["A learned potential took the relaxation's first steps, and DFT finished it. No distortion of lower symmetry was looked for, except any that an order of spins or orbitals brings, so the crystal may be unstable against one.", "The values with spin–orbit coupling rest on a further run, with no atom moved. All the others leave it out. In our tests on six compounds, our DFT code and VASP differed by 0.01 eV per atom on average in the coupling's effect on the formation energy.", "The hull is built from a list of measured and predicted phases of these elements, in the same method. Most of those were relaxed by a learned potential and then loosely by DFT, which in a few left the potential's cell as it was.", "In our tests the cohesive energies of 22 transition metals missed by 0.4 eV per atom on average, and a compound carries its elements' errors in proportion.", "A label such as W1 counts that element's sites, in the structure's order.", "The formation energy is relative to bcc W, bcc Mo, trigonal Te and trigonal Se.", "Its two gaps alone don't show whether spin–orbit coupling has inverted the bands.", "With spin–orbit coupling a gap in r²SCAN+rVV10 is usually too narrow, unless the bands are inverted, so it needn't be nearer the real one than the gap without."], "caution": "Some of these results are doubtful; see the notes after them.", "values": {"formation_energy_eV_per_atom": -0.352, "energy_above_hull_meV_per_atom": 60, "cohesive_energy_eV_per_atom": 4.69, "band_gap_eV": 0.4, "gap_is_direct": true, "least_direct_gap_eV": 0.4, "density_g_per_cm3": 8.86, "volume_Å3_per_atom": 23.03, "magnetic_order": "none", "formation_energy_with_spin_orbit_eV_per_atom": -0.33, "band_gap_with_spin_orbit_eV": 0.17, "least_direct_gap_with_spin_orbit_eV": 0.17, "dimensions_of_bonding": 2, "is_polar": false, "nearest_neighbours_Å": {"Mo–Se": 2.55, "W–Se": 2.56, "W–Te": 2.7}, "neighbours": {"W1": "6 Se at 2.56 Å and 6 W at 3.42 Å [WSe₆ trigonal prism]", "W2": "6 Te at 2.70 Å and 6 W at 3.42 Å [WTe₆ trigonal prism]", "Mo": "6 Se at 2.55 Å [MoSe₆ trigonal prism]", "Te1 and Te2": "3 W at 2.70 Å", "Se1": "3 W at 2.56 Å", "Se2": "3 Mo at 2.55 Å"}, "shortest_distances_of_other_pairs_Å": {"Mo–Mo": 3.42}, "lowest_mixture_of_other_formulas": [{"formula": "WSe2", "space_group": "P6_3/mmc", "share_of_atoms": 0.5, "formation_energy_eV_per_atom": -0.614, "structure_is_from": "the Materials Project"}, {"formula": "MoTe2", "space_group": "P6_3/mmc", "share_of_atoms": 0.25, "formation_energy_eV_per_atom": -0.306, "structure_is_from": "the Materials Project"}, {"formula": "WTe2", "space_group": "Pmn2_1", "share_of_atoms": 0.25, "formation_energy_eV_per_atom": -0.115, "structure_is_from": "the Materials Project"}], "energy_above_that_mixture_meV_per_atom": 60}, "structure": {"cell": {"a": 3.416, "c": 27.348}, "sites": [["W", "1a", 0, 0, 0], ["W", "2h", "1/3", "2/3", 0.2505], ["Mo", "1b", 0, 0, 0.5], ["Te", "2g", 0, 0, 0.1829], ["Te", "2g", 0, 0, 0.3181], ["Se", "2h", "1/3", "2/3", 0.0595], ["Se", "2h", "1/3", "2/3", 0.4407]], "relaxed_in": "r²SCAN+rVV10", "before_relaxation": {"source": "a calculated one from the Alexandria database", "space_group": "P3m1", "cell": {"a": 3.437, "c": 29.05}, "sites": [["W", "1a", 0, 0, 0], ["W", "1a", 0, 0, 0.4977], ["W", "1b", "1/3", "2/3", 0.7481], ["Mo", "1b", "1/3", "2/3", 0.2499], ["Te", "1b", "1/3", "2/3", 0.0642], ["Te", "1b", "1/3", "2/3", 0.4335], ["Te", "1b", "1/3", "2/3", 0.562], ["Te", "1b", "1/3", "2/3", 0.9358], ["Se", "1a", 0, 0, 0.1936], ["Se", "1a", 0, 0, 0.3062], ["Se", "1a", 0, 0, 0.6916], ["Se", "1a", 0, 0, 0.8047]]}}, "notes_on_the_results": {"notes": ["With a gap as narrow as this crystal's, r²SCAN+rVV10 can put the wrong valley lowest, as it does in Ge.", "The crystal's relaxation began in space group P3m1 with 12 atoms in the primitive cell, and ended within 0.03 Å of the higher symmetry of space group P-6m2.", "Through its 6 Se, W1 shares edges with 6 W. Through its 6 Te, W2 shares edges with 6 W. Through its 6 Se, Mo shares edges with 6 Mo.", "The strongest bonds, judged by their lengths, form layers, and the shortest contact between those is Te–Se at 3.89 Å.", "Another structure of this formula, one from the Materials Project in space group P3m1, lies 3 meV per atom above the crystal, which counts as a tie, and has nearly the same volume.", "No moments survive from a start with parallel spins.", "The band gap is direct, at K.", "In r²SCAN+rVV10, a gap as narrow as this crystal's is often half the real one, or less."]}, "run_times": {"relaxation_and_ground_state": ["The learned potential PET-MAD, first guess at the structure, which DFT may not use (12 atoms): 10 s on 4 vCPUs (AMD EPYC).", "Our DFT code, r²SCAN+rVV10 single point, 3 runs (12 atoms): from 14 s (64 k-points) to 36 s (288 k-points) on 4 vCPUs (AMD EPYC), summing to 67 s.", "Our DFT code, r²SCAN+rVV10 relaxation, 3 runs (12 atoms): from 11 s (242 k-points, 2 steps) to 13 s (81 k-points, 7 steps) on 16 vCPUs (AMD EPYC), summing to 36 s.", "Our DFT code, r²SCAN+rVV10 single point with band energies (12 atoms, 162 k-points, bands at 66 k-points): 13 s on 16 vCPUs (AMD EPYC).", "Our DFT code, r²SCAN+rVV10 single point with band energies (12 atoms, 162 k-points, bands at 18 k-points): 31 s on 4 vCPUs (AMD EPYC).", "Our DFT code, r²SCAN+rVV10+SOC single point with band energies, 2 runs (12 atoms, 64 k-points): 11 s (with a search for the band edges over many further k-points) and 15 s (bands at 8 k-points) on 16 vCPUs (AMD EPYC).", "Together these used 27 vCPU-minutes."]}}